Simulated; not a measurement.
{"formula": "Ba2Pd4AuIn3", "space_group": "P-4m2", "property": "Bader charges", "method": {"name": "r²SCAN, with Bader's analysis of the density", "program": "our DFT code", "known_error": "In our tests on over 100 crystals, our DFT code's and VASP's mean charges of an element differed by 0.01 e in the median, and by about 0.3 e at most, in perchlorates, where our DFT code's match a calculation with all the electrons."}, "notes": ["Sites are numbered by element in the order of the structure's list, and are given only where an element's atoms differ by 0.05 e or more.", "A Bader charge is not an oxidation state: in a salt it's usually smaller, and in an alloy it also counts how the atoms share the space.", "Our own script averages the atoms' charges, and gives any maximum of the density on a bond between two like atoms of a non-metal or metalloid to those atoms.", "Electrons between the atoms, as in an electride, count as an atom's unless the density has a maximum there.", "The values leave out spin–orbit coupling."], "structure": {"cell": {"a": 4.776, "c": 10.642}, "sites": [["Ba", "2g", 0, 0.5, 0.2501], ["Pd", "1a", 0, 0, 0], ["Pd", "1b", 0.5, 0.5, 0], ["Pd", "2g", 0, 0.5, 0.631], ["Au", "1c", 0.5, 0.5, 0.5], ["In", "1d", 0, 0, 0.5], ["In", "2g", 0, 0.5, 0.8837]], "relaxed_in": "r²SCAN", "starting_structure": "a calculated one from the Alexandria database"}, "values": {"mean_charges_e": {"Ba": 1.32, "Pd": -0.74, "Au": -0.6, "In": 0.31}, "charges_of_unlike_sites_e": {"Pd1": -0.78, "Pd2": -0.76, "Pd3": -0.71}, "mean_basin_volumes_Å3": {"Ba": 26.5, "Pd": 24.3, "Au": 25.8, "In": 22.2}}, "ground_state": {"method": "r²SCAN", "program": "our DFT code", "energy_above_hull_meV_per_atom": 84, "magnetic_order": "none"}, "run_times": {"this_property": ["Our DFT code, r²SCAN single point with Bader charges (10 atoms, 384 k-points): 47 s on 4 vCPUs (AMD EPYC)."]}}